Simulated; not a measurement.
{"formula": "Ag5CuF8", "space_group": "R3m", "property": "lattice thermal conductivity", "of": {"temperature_K": 300}, "method": {"name": "harmonic phonons by finite displacements in r²SCAN", "program": "Our DFT code for the forces and phonopy 4.13 for the interpolation, with our own scripts for the force constants and sums", "known_error": "In our tests of r²SCAN, 11 of 136 crystals with a measured structure had an imaginary mode, and in 7 crystals whose lowest mode was at 20i to 73i cm⁻¹, VASP's lay within 9 cm⁻¹ of it."}, "notes": ["The electrons are smeared by 0.15 eV, which weakens any anomaly that comes from the Fermi surface.", "The k-points can move a metal's low modes far: in our tests a denser mesh raised one by half in one metal, and made a large imaginary one real in another.", "The spectrum is that of this magnetic state, and weak moments that the real metal lacks could hide an instability.", "The remaining notes are on the crystal's structure and ground state.", "Without a U, r²SCAN can turn an insulating oxide or halide with moments into a metal.", "r²SCAN can give a metal moments that are too large, or that the real one lacks, and can choose the wrong order."], "caution": "Some of these results are doubtful; see the notes after them.", "structure": {"cell": {"a": 6.462, "c": 17.648}, "sites": [["Ag", "3a", 0, 0, 0], ["Ag", "3a", 0, 0, 0.3401], ["Ag", "9b", 0.1505, 0.8495, 0.8165], ["Cu", "3a", 0, 0, 0.6032], ["F", "3a", 0, 0, 0.2184], ["F", "3a", 0, 0, 0.7069], ["F", "9b", 0.1669, 0.8331, 0.5746], ["F", "9b", 0.1726, 0.8274, 0.0832]], "relaxed_in": "r²SCAN", "starting_structure": "a calculated one from the Alexandria database"}, "values": {"conductivity_W_per_m_K": null}, "ground_state": {"method": "r²SCAN", "program": "our DFT code", "energy_above_hull_meV_per_atom": 135, "magnetic_order": "antiferromagnetic"}, "notes_on_the_results": {"notes": ["No conductivity was calculated, since the Boltzmann equation needs every phonon to be real.", "The imaginary modes weren't calculated again with more k-points, although too few can make one where the bands are steep.", "There are imaginary modes at 4 of the 4 wavevectors that were calculated. The lowest calculated mode is 111i cm⁻¹ at Γ. It has 91% of its kinetic energy on F, and moves the atoms mostly perpendicular to c. F moves furthest. So in r²SCAN the crystal would distort at 0 K, but that functional can invent such a mode in a magnetic metal. In our test it gave a stable ferromagnet (hcp Co) a mode of about 250i cm⁻¹ in two codes, where PBEsol has a real one at 266 cm⁻¹. But 12% of the modes in its spectrum are imaginary, against 1% in that test.", "The remaining notes are on the crystal's structure and ground state.", "The crystal's relaxation began in space group F-43m with 14 atoms in the primitive cell, and didn't keep that symmetry.", "Another structure of this formula, one from Alexandria in space group I-4, lies 111 meV per atom below the crystal.", "Against the structure on which the magnetic orders were first compared, the lowest one's relaxation strains the crystal by up to 6.6% and shifts atoms by up to 0.35 Å.", "The Cu ions lie on a symmetry axis and, by a rough count from the net moment, may have their d level partly filled. Uniform strains that split it led to no clearly lower state, but no run started from a Jahn–Teller distortion that alternates from ion to ion. So r²SCAN could have missed a gap that needs such a distortion, or an order of the orbitals or charges."]}, "run_times": {"this_property": ["Our DFT code, r²SCAN single point, 84 runs (spin-polarised): from 47 s (28 atoms, 108 k-points) to 6.5 min (56 atoms, 54 k-points) on 16 vCPUs (Intel Xeon), summing to 4.7 h.", "phonopy, phonon spectrum and thermal properties from given force constants (14 atoms): 2 s on 4 vCPUs (AMD EPYC).", "phonopy, phonon density of states from given force constants (14 atoms): 2 s on 4 vCPUs (AMD EPYC).", "Together these used 75 vCPU-hours."]}}